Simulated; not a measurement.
{"formula": "CaTeO4", "space_group": "I4_1/a", "property": "relaxed structure and formation energy", "method": {"name": "r²SCAN", "program": "our DFT code", "known_error": "On oxides and halides in our tests, it missed measured formation enthalpies by 0.07 eV per atom and volumes by 1% on average. Its competing phases and elements may have used any of our builds. Put on one zero, their energies agreed within 0.13 meV per atom in nine of ten, but about one magnetic run in fifty ended in another state."}, "notes": ["A learned potential took the relaxation's first steps, and DFT finished it. No distortion of lower symmetry was looked for, except any that an order of spins or orbitals brings, so the crystal may be unstable against one.", "The values with spin–orbit coupling rest on a further run, with no atom moved. All the others leave it out. In our tests on six compounds, our DFT code and VASP differed by 0.01 eV per atom on average in the coupling's effect on the formation energy.", "The hull is built from a list of measured and predicted phases of these elements, in the same method. Most of those were relaxed by a learned potential and then loosely by DFT, which in a few left the potential's cell as it was.", "The formation energy is relative to fcc Ca, trigonal Te and O₂ molecules.", "The gap in r²SCAN is typically 20 to 30% too narrow, by our tests."], "values": {"formation_energy_eV_per_atom": -1.907, "energy_above_hull_meV_per_atom": 56, "cohesive_energy_eV_per_atom": 4.53, "band_gap_eV": 2.95, "gap_is_direct": true, "least_direct_gap_eV": 2.95, "density_g_per_cm3": 4.87, "volume_Å3_per_atom": 13.18, "magnetic_order": "none", "formation_energy_with_spin_orbit_eV_per_atom": -1.897, "band_gap_with_spin_orbit_eV": 2.96, "least_direct_gap_with_spin_orbit_eV": 2.96, "dimensions_of_bonding": 3, "is_polar": false, "nearest_neighbours_Å": {"Te–O": 1.83, "Ca–O": 2.42}, "neighbours": {"Ca": "8 O (4 at 2.42 and 4 at 2.47 Å) [CaO₈ triangular dodecahedron]", "Te": "4 O at 1.83 Å [TeO₄ tetrahedron, angles 106 to 116°]", "O": "1 Te at 1.83 Å and 2 Ca at 2.42 and 2.47 Å"}, "shortest_distances_of_other_pairs_Å": {"Ca–Ca": 3.88}, "lowest_mixture_of_other_formulas": [{"formula": "Ca5Te3O14", "space_group": "Cmce", "share_of_atoms": 0.733, "formation_energy_eV_per_atom": -2.271, "structure_is_from": "the Materials Project"}, {"formula": "TeO3", "space_group": "R-3c", "share_of_atoms": 0.267, "formation_energy_eV_per_atom": -0.932, "structure_is_from": "the Materials Project"}], "energy_above_that_mixture_meV_per_atom": 7}, "measured": ["Measured on CaTeO4 (Pna21): volume 16.87 Å³/atom (293 K, diffraction)."], "structure": {"origin_choice": 2, "cell": {"a": 5.262, "c": 11.422}, "sites": [["Ca", "4a", 0, 0.25, 0.125], ["Te", "4b", 0, 0.25, 0.625], ["O", "16f", 0.165, 0.0056, 0.7098]], "relaxed_in": "r²SCAN", "before_relaxation": {"source": "a calculated one from the Open Quantum Materials Database", "space_group": "I4_1/a", "origin_choice": 2, "cell": {"a": 5.242, "c": 11.366}, "sites": [["Ca", "4a", 0, 0.25, 0.125], ["Te", "4b", 0, 0.25, 0.625], ["O", "16f", 0.1706, 0.0036, 0.711]]}}, "notes_on_the_results": {"notes": ["Through its 8 O, Ca shares edges with 4 Ca, and corners with 8 Te. Through its 4 O, Te shares corners with 8 Ca.", "The crystal lies 56 meV per atom above another structure of this formula, one from the Materials Project in space group Pbcn. That structure has a formation energy of −1.963 eV per atom and 13.8 Å³ per atom, and is listed with 24 atoms in its primitive cell. On its own mesh of k-points, that structure's gap is 3.2 eV in r²SCAN. The Materials Project or the COD lists a sample in that space group.", "The relaxed crystal is itself among the listed phases, one built by analogy with a form of CaSeO₄.", "No moments survive from a start with parallel spins.", "The band gap is direct, at Γ."]}, "run_times": {"relaxation_and_ground_state": ["The learned potential PET-MAD, first guess at the structure, which DFT may not use (12 atoms): 16 s on 4 vCPUs (Intel Xeon).", "Our DFT code, r²SCAN single point, 3 runs (12 atoms): from 4 s (36 k-points) to 9 s (245 k-points) on 4 vCPUs (AMD EPYC), summing to 20 s.", "Our DFT code, r²SCAN relaxation (12 atoms, 75 k-points, 6 steps): 11 s on 4 vCPUs (AMD EPYC).", "Our DFT code, r²SCAN single point with band energies, 2 runs (12 atoms, 75 k-points): 5 s (bands at 3 k-points) and 18 s (bands at 80 k-points) on 4 vCPUs (AMD EPYC).", "Our DFT code, r²SCAN+SOC single point with band energies (12 atoms, 36 k-points, bands at 9 k-points): 10 s on 4 vCPUs (AMD EPYC).", "Together these used 5.3 vCPU-minutes."]}}